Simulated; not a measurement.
{"formula": "WSb3(PO4)6", "space_group": "R3", "property": "a calculation that gave no result", "of": {"calculation": "a fit to the energies of spin orders", "settings": {"transition": "Curie"}}, "method": {"name": "a fit to the energies of spin orders, for the crystal as relaxed in r²SCAN+U (U = 3 eV on W)", "program": "The DFT code for the ground state"}, "notes": ["The remaining notes are on the crystal's structure and ground state.", "r²SCAN+U can choose the wrong magnetic order, or give one to a crystal that really has none."], "caution": "The crystal's structure or ground state is in some doubt; see the notes after the results.", "structure": {"cell": {"a": 8.549, "c": 22.834}, "sites": [["W", "3a", 0, 0, 0.0006], ["Sb", "3a", 0, 0, 0.2083], ["Sb", "3a", 0, 0, 0.4939], ["Sb", "3a", 0, 0, 0.7075], ["P", "9b", 0.0131, 0.2836, 0.1037], ["P", "9b", 0.039, 0.6699, 0.2661], ["O", "9b", 0.0069, 0.1873, 0.4364], ["O", "9b", 0.0488, 0.8074, 0.5424], ["O", "9b", 0.0506, 0.2092, 0.1604], ["O", "9b", 0.0678, 0.2031, 0.0508], ["O", "9b", 0.0793, 0.5143, 0.4308], ["O", "9b", 0.1717, 0.7123, 0.9233], ["O", "9b", 0.179, 0.7175, 0.6224], ["O", "9b", 0.1827, 0.7501, 0.3124]], "relaxed_in": "r²SCAN+U (U = 3 eV on W)", "starting_structure": "a calculated one from the Alexandria database"}, "ground_state": {"method": "r²SCAN+U", "program": "dft", "energy_above_hull_meV_per_atom": 45, "magnetic_order": "ferromagnetic", "kind_of_order_is_decided_in_this_method": false}, "notes_on_the_results": {"notes": ["The calculation in r²SCAN+U (U = 3 eV on W) gave no ordering temperature. The couplings were to be fitted to the energies of collinear orders. 12 runs were made, in cells of up to 68 atoms, of which 7 are left out, for moments that changed their sizes or directions. The k-meshes have 24 to 50 points. That leaves too few to fix the couplings, so there are no values. Spins that turn over or change size with their order don't follow a Heisenberg model.", "The remaining notes are on the crystal's structure and ground state.", "Started from a learned potential's guess instead, DFT relaxes the crystal into another form, with space group P1 and 13.77 Å³ per atom, which is 23 meV per atom lower, and which the energy above the hull doesn't count.", "The magnetic order is undecided, since the lowest states are too close to rank with confidence. The spins lie 8.5 Å or more apart and hardly couple, so they would be paramagnetic at all but the lowest temperatures.", "The gap depends on the order: in r²SCAN+U and on the same k-points, another state, with opposed spins and no net moment, has a gap that is 0.07 eV wider.", "Where a spin is spread over several atoms, as here, the gap in r²SCAN+U was mostly from a tenth to nearly all of HSE06's in our tests."]}, "run_times": {"this_calculation": ["r²SCAN+U single point, 12 runs (spin-polarised): from 16 s (34 atoms, 50 k-points) to 81 s (68 atoms, 24 k-points) on 16 vCPUs (AMD EPYC), summing to 9.1 min."]}}